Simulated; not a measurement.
{"formula": "Sc4Rh2PdAg", "space_group": "R-3m", "property": "plasma frequency and Fermi velocity", "method": {"name": "r²SCAN", "program": "The DFT code and BoltzTraP2 26.3.1", "known_error": "In our tests on 28 metals, its plasma frequencies missed the measured ones by 13% in the median and were mostly too high, most of all in the magnets Fe and FeSn, at 1.7 and 2.6 times the measured."}, "notes": ["BoltzTraP2 interpolated the bands from 396 irreducible k-points. The sums over the Fermi surface are at 300 K, without spin–orbit coupling. The plasma frequency is Drude's, unscreened. All electrons are taken to have one mean free path λ, which isn't calculated. Correlations that make electrons heavier are left out."], "values": {"plasma_frequency_eV": 4.82, "rms_fermi_velocity_1e5_m_per_s": 5.19, "resistivity_times_mean_free_path_1e-16_ohm_m2": 11.4}, "structure": {"cell": {"a": 4.636, "c": 22.77}, "sites": [["Sc", "6c", 0, 0, 0.1228], ["Sc", "6c", 0, 0, 0.3731], ["Rh", "6c", 0, 0, 0.2503], ["Pd", "3a", 0, 0, 0], ["Ag", "3b", 0, 0, 0.5]], "relaxed_in": "r²SCAN", "starting_structure": "a calculated one from the Alexandria database"}, "ground_state": {"method": "r²SCAN", "program": "dft", "energy_above_hull_meV_per_atom": 31, "magnetic_order": "none"}, "notes_on_the_results": {"notes": ["On their own k-mesh, these sums have 0.58 states per eV and atom at the Fermi level.", "The resistivity times λ is 11.5 × 10⁻¹⁶ Ω m² in the ab plane and 11.4 along c, with a harmonic mean of 11.4."]}, "run_times": {"this_property": ["r²SCAN single point with band energies, 2 runs (8 atoms, 392 k-points): 14 s (bands at 58 k-points) and 16 s (bands at 144 k-points) on 4 vCPUs (AMD EPYC).", "r²SCAN single point with band energies, 3 runs (8 atoms, 392 k-points): from 13 s (bands at 320 k-points) to 14 s (bands at 396 k-points) on 16 vCPUs (AMD EPYC), summing to 40 s.", "BoltzTraP2, band interpolation and Boltzmann transport, 3 runs (8 atoms, 4 bands): from 6 s (58 irreducible k-points) to 7 s (396 irreducible k-points) on 4 vCPUs (Intel Xeon), summing to 19 s.", "Together these used 14 vCPU-minutes."]}}